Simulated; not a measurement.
{"formula": "RbB3O5", "space_group": "P2_12_12_1", "property": "elastic stiffness", "method": {"name": "r²SCAN, from the stresses under strains of about 1% with the atoms relaxed, at 0 K", "program": "dft", "known_error": "In our tests of r²SCAN on semiconductors and insulators without moments, the bulk modulus was typically 6% from the measured one (167 crystals), and the shear modulus 4%, mostly too high (57)."}, "notes": ["The constants are the independent ones, in Voigt's notation, with x along a and y in the plane of a and b.", "The first three moduli are a polycrystal's, as Hill's means of Reuss's and Voigt's bounds, and they give the sound speeds and the Debye temperature. The hydrostatic bulk modulus is a single crystal's, in the limit of zero pressure. The minimum conductivity is Cahill's estimate of what vibrations alone would carry in the same solid fully disordered, at high temperature, and isn't the crystal's.", "An elastically stable crystal can still have unstable vibrations.", "The remaining notes are on the crystal's structure and ground state.", "The gap in r²SCAN is typically 20 to 30% too narrow, by our tests."], "caution": "Some of these results are doubtful; see the notes after them.", "structure": {"cell": {"a": 6.226, "b": 8.461, "c": 8.735}, "sites": [["Rb", "4a", 0.134, 0.1566, 0.3964], ["B", "4a", 0.128, 0.21, 0.7974], ["B", "4a", 0.1315, 0.4996, 0.7563], ["B", "4a", 0.2149, 0.3805, 0.0087], ["O", "4a", 0.0909, 0.061, 0.7435], ["O", "4a", 0.1292, 0.3357, 0.6997], ["O", "4a", 0.1736, 0.2298, 0.9515], ["O", "4a", 0.2175, 0.5072, 0.9131], ["O", "4a", 0.2359, 0.3946, 0.1628]], "relaxed_in": "r²SCAN", "starting_structure": "a measured one from the Crystallography Open Database"}, "values": {"bulk_modulus_GPa": 27.9, "shear_modulus_GPa": 21.0, "young_modulus_GPa": 50.3, "poisson_ratio": 0.2, "elastically_stable": true, "elastic_constants_GPa": {"C11": 21.9, "C12": 11.8, "C13": 20.2, "C22": 65.3, "C23": 21.9, "C33": 124, "C44": 34.9, "C55": 17.5, "C66": 16.5}, "density_g_per_cm3": 2.86, "hydrostatic_bulk_modulus_GPa": 20.3, "bulk_modulus_bounds_GPa": [20.3, 35.4], "shear_modulus_bounds_GPa": [17.7, 24.3], "universal_anisotropy_index": 2.6, "bulk_over_shear_modulus": 1.33, "young_moduli_along_x_y_z_GPa": [17.5, 57.8, 103], "linear_compressibilities_along_x_y_z_per_TPa": [41.5, 7.84, -0.08], "longitudinal_sound_speed_km_per_s": 4.42, "transverse_sound_speed_km_per_s": 2.71, "mean_sound_speed_km_per_s": 2.99, "debye_temperature_K": 381, "minimum_lattice_thermal_conductivity_W_per_m_K": 1.0}, "ground_state": {"method": "r²SCAN", "program": "dft", "energy_above_hull_meV_per_atom": 1, "magnetic_order": "none"}, "notes_on_the_results": {"notes": ["The crystal is so anisotropic that its polycrystal's moduli are only a rough guide."]}, "run_times": {"this_property": ["r²SCAN relaxation in a fixed cell for the elastic constants, 6 runs (36 atoms, 54 k-points): from 83 s to 4.1 min (both of those: 5 steps) on 4 vCPUs, summing to 18 min.", "r²SCAN relaxation in a fixed cell for the elastic constants (36 atoms, 54 k-points, 6 steps): 40 s on 16 vCPUs (AMD EPYC).", "Together these used 84 vCPU-minutes."]}}